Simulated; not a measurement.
{"material": "amorphous SiO₂/largely crystalline HfO₂ with an oxide layer of In, at 10.9×10¹⁴ cations/cm²", "family": "thinner and thicker dipole layers between amorphous silica and largely crystalline hafnia", "design": {"dopant": "In", "codopant": null, "share": 50, "cations": 12}, "added_cations_1e14_per_cm2": {"In": 10.88}, "method": "Learned potentials made this structure. NEP89 quenched the two films, and PET-MAD relaxed them, and then, with every mass set to 25 u, melted the middle of the stack at 5000 K, held it at 3200 K for 4.5 ps, cooled it to 1400 K in 9 ps and then to 100 K, and relaxed it. r²SCAN at 500 eV (PAW, Γ point, dipole correction) then relaxed it for up to 12 steps, towards 0.12 eV/Å. Atoms tagged 0 stayed where the potentials put them, and those tagged 2 moved as one body. The undoped stacks' and crystalline oxides' values were calculated beforehand in the DFT code, with the same PAW files. A threshold shift is the vacuum step of a blank, which is the same stack with a layer of HfO₂, less this stack's. The blank's layer has as many cations as this one. What HSE06 adds to the blank is taken from a blank with eight. No cell was tested for whether bonds still join the silica to the hafnia.", "check_against_measurements": "At this dose the method failed its check. With La, Al and Y, mean shifts from the blank were 0.37 V off, where predicting no shift gives 0.29, though the three came out in the measured order. From the stack with no layer, which wasn't the check's zero, they were 0.20 V off. The measured values were interpolated or scaled from other doses, and the other elements and quantities are unchecked at this one. No measured shift was compared for In.", "limits": "There is no silicon channel, gate metal or fixed charge, and the layer was put at the interface by hand. The potentials have no explicit long-range electrostatics. PET-MAD's energies favour large dipoles more than r²SCAN's do, so it probably exaggerates differences between layers. The slab's free faces can set its gap. The melt's height is fixed by an assumed volume for each oxide, which the added thickness mostly repeats.", "note": "This is one small glass. Its step scatters from glass to glass by 0.6 to 1.2 V, depending on the layer, so only the mean of many is a prediction. A state's shares are as the DFT code divides it among the atoms, and another division would give other shares.", "zero_of_the_shifts": "The blank only adds HfO₂ to HfO₂, which should shift nothing, yet its vacuum step lies 0.41 ± 0.05 V from that of the stack with no layer, for an unknown cause. So the zero of these shifts is unsure by about that much, and those from the blank were mostly more negative than the measured ones. This layer's mean shift is negative from the blank and positive from the stack with no layer, so the calculation doesn't show which way it moves a threshold.", "threshold_shift_of_all_cells_V": {"mean": -0.212, "standard_error": 0.07, "cells": 126, "mean_from_the_stack_with_no_layer": 0.197}, "r2SCAN": {"vacuum_step_hafnia_less_silica_eV": -1.345, "slab_gap_eV": 2.755, "highest_filled_state_shares": {"O": 0.95, "Si": 0.0, "Hf": 0.04, "In": 0.0}, "lowest_empty_state_shares": {"O": 0.56, "Si": 0.03, "Hf": 0.04, "In": 0.37}, "threshold_shift_V": -0.093, "largest_force_left_eV_per_angstrom": 0.092, "dopants": {"In": {"effective_coordination_number": 4.8, "oxygen_bond_angstrom": 2.117, "share_of_its_oxygens_on_Si": 0.41, "share_of_its_oxygens_on_Hf": 0.47}}, "Si_O_Si_bridges": 41, "oxygens_on_one_Si": 14, "O_O_bonds": 0}, "structure_from_the_learned_potentials": {"cell_angstrom": [10.5, 10.5, 30.0], "elements": "O Si Si O O Si Si O O Si O O O O O O Si Si O O O O O Si O O O O O Si O O Si Si Si O O O O O Si O Si O O Si O Si O O O O O O Si Si Si O Si O Si O O O O O Si Si Si O O O O O Hf O O O O O Hf O Hf O Hf O O O O Hf O O O O O Hf O Hf Hf O Hf O O Hf Hf O O O O Hf O O Hf O O Hf Hf O Hf Hf O Hf Hf O O O Hf O O O O Hf O Hf O O Hf Hf O O O O O O O O O In In In O In O O O In In In In O O In O O O In O O In O In O O O", "tags": "100010010110110111110011000011111010011100101100100110011100101100100111222212212121221211222221122221211212112212211212111111212112211222111111111111111111111111111111111111", "positions_angstrom": [[0.226, 5.095, 14.51], [0.858, 0.258, 6.447], [0.683, 7.931, 6.099], [0.767, 7.976, 7.73], [8.81, 3.05, 13.227], [5.648, 7.048, 6.354], [1.409, 3.101, 6.512], [3.573, 9.912, 19.192], [6.904, 7.275, 5.302], [2.201, 2.308, 12.35], [10.292, 9.507, 12.213], [8.52, 2.298, 7.975], [3.479, 1.464, 12.797], [2.155, 2.466, 10.738], [2.857, 6.079, 7.819], [0.912, 1.398, 12.702], [8.411, 8.271, 16.925], [4.997, 0.95, 13.016], [8.893, 7.615, 11.15], [1.967, 8.831, 9.95], [10.346, 3.455, 6.254], [1.143, 9.414, 5.565], [0.434, 4.867, 17.615], [9.267, 9.183, 11.002], [4.306, 6.373, 5.698], [8.108, 4.556, 6.753], [7.948, 8.412, 7.386], [8.141, 2.042, 5.502], [7.989, 10.125, 11.243], [7.756, 2.668, 9.364], [1.856, 6.318, 12.861], [1.73, 4.986, 9.868], [4.859, 6.664, 11.595], [8.178, 8.204, 5.766], [6.598, 0.073, 10.56], [1.36, 10.481, 7.97], [1.685, 6.778, 5.571], [2.192, 3.752, 13.198], [6.287, 9.495, 9.375], [2.004, 9.447, 13.29], [8.206, 0.493, 6.055], [6.148, 6.028, 7.502], [9.073, 3.858, 11.856], [6.993, 0.261, 7.15], [10.474, 0.136, 14.711], [0.661, 10.394, 13.261], [1.627, 2.932, 8.099], [8.802, 3.104, 6.578], [9.959, 9.458, 9.568], [5.395, 8.51, 7.083], [6.852, 3.969, 9.004], [8.874, 2.971, 10.507], [3.869, 6.631, 10.246], [9.749, 0.4, 6.569], [2.838, 5.842, 6.225], [2.257, 3.458, 9.49], [7.86, 6.434, 10.74], [6.35, 6.957, 11.023], [6.639, 9.308, 7.818], [1.596, 1.596, 5.879], [0.998, 4.98, 13.13], [2.412, 4.269, 5.939], [5.441, 0.118, 11.682], [6.765, 1.518, 9.876], [9.667, 7.594, 5.576], [8.064, 9.692, 5.06], [3.176, 5.549, 9.287], [0.899, 9.18, 8.82], [7.376, 5.182, 8.07], [8.174, 6.1, 9.166], [0.08, 4.451, 11.91], [3.798, 4.019, 9.208], [4.679, 6.435, 23.128], [4.349, 8.184, 24.939], [3.201, 9.934, 24.513], [7.158, 4.685, 24.893], [8.561, 4.512, 21.061], [9.602, 8.187, 24.936], [7.201, 9.938, 22.934], [0.693, 9.916, 19.261], [0.537, 1.185, 23.407], [1.292, 2.425, 16.057], [5.794, 4.684, 23.415], [9.971, 7.988, 16.405], [3.204, 2.934, 24.511], [1.906, 4.69, 24.889], [4.909, 7.903, 17.509], [7.207, 6.429, 22.932], [8.593, 3.922, 16.08], [7.364, 9.829, 20.888], [4.677, 2.935, 23.12], [4.675, 9.937, 23.129], [9.928, 6.438, 23.123], [1.904, 1.185, 24.879], [9.602, 4.69, 24.94], [2.195, 9.949, 20.747], [6.113, 9.885, 19.323], [8.457, 6.435, 24.516], [5.792, 1.187, 23.418], [9.6, 1.18, 24.935], [8.455, 2.936, 24.521], [6.066, 1.095, 21.283], [1.951, 2.939, 22.927], [2.248, 2.995, 20.775], [4.931, 4.713, 19.583], [7.207, 2.935, 22.935], [3.346, 8.169, 20.978], [9.927, 2.939, 23.131], [0.808, 1.199, 21.202], [10.137, 1.228, 19.362], [9.921, 9.935, 23.118], [7.16, 8.184, 24.885], [1.991, 3.634, 17.359], [1.951, 9.932, 22.926], [1.956, 6.434, 22.927], [7.463, 2.832, 20.854], [7.585, 6.363, 20.863], [4.346, 1.189, 24.939], [4.862, 8.177, 19.54], [3.204, 6.434, 24.514], [5.758, 4.617, 17.69], [4.871, 1.033, 19.438], [2.242, 6.453, 20.741], [3.406, 3.202, 18.902], [0.907, 2.806, 19.167], [2.919, 5.047, 16.277], [0.542, 4.689, 23.412], [8.63, 8.929, 18.395], [1.908, 8.187, 24.883], [9.985, 0.801, 17.374], [1.272, 7.061, 18.98], [8.455, 9.934, 24.515], [7.158, 1.189, 24.894], [10.121, 8.076, 19.587], [6.055, 8.222, 21.322], [4.348, 4.68, 24.934], [0.541, 8.188, 23.408], [5.79, 8.186, 23.415], [8.623, 8.246, 21.03], [3.342, 1.273, 20.853], [6.103, 4.638, 21.295], [0.819, 8.172, 21.286], [6.014, 2.846, 19.485], [3.392, 4.678, 21.044], [8.593, 0.964, 20.658], [5.913, 2.167, 13.356], [4.186, 7.946, 12.387], [2.176, 7.956, 11.691], [0.62, 9.782, 16.562], [7.036, 2.997, 17.457], [6.153, 6.478, 19.508], [9.771, 2.098, 15.637], [7.598, 1.721, 15.737], [3.634, 6.313, 19.132], [7.911, 6.697, 16.776], [6.239, 0.17, 16.019], [2.916, 7.036, 17.185], [7.16, 3.412, 14.352], [9.991, 4.534, 19.484], [0.874, 4.753, 21.117], [8.659, 2.847, 18.959], [9.712, 5.707, 16.155], [7.433, 9.079, 15.954], [5.848, 4.803, 14.982], [5.453, 1.361, 17.462], [3.905, 5.125, 14.251], [4.954, 10.392, 14.332], [2.354, 8.797, 16.194], [5.887, 6.31, 16.49], [9.064, 6.37, 19.381], [3.636, 8.763, 14.417], [8.079, 5.15, 11.712], [4.244, 6.991, 15.177], [4.718, 5.292, 12.383]]}, "structure_after_r2SCAN": {"cell_angstrom": [10.5, 10.5, 30.0], "elements": "O Si Si O O Si Si O O Si O O O O O O Si Si O O O O O Si O O O O O Si O O Si Si Si O O O O O Si O Si O O Si O Si O O O O O O Si Si Si O Si O Si O O O O O Si Si Si O O O O O Hf O O O O O Hf O Hf O Hf O O O O Hf O O O O O Hf O Hf Hf O Hf O O Hf Hf O O O O Hf O O Hf O O Hf Hf O Hf Hf O Hf Hf O O O Hf O O O O Hf O Hf O O Hf Hf O O O O O O O O O In In In O In O O O In In In In O O In O O O In O O In O In O O O", "tags": "100010010110110111110011000011111010011100101100100110011100101100100111222212212121221211222221122221211212112212211212111111212112211222111111111111111111111111111111111111", "positions_angstrom": [[0.43, 5.058, 14.475], [0.858, 0.258, 6.447], [0.683, 7.931, 6.099], [0.767, 7.976, 7.73], [9.02, 2.892, 13.038], [5.648, 7.048, 6.354], [1.409, 3.101, 6.512], [3.973, 9.329, 18.978], [6.904, 7.275, 5.302], [2.358, 2.201, 12.334], [10.433, 9.43, 12.15], [8.52, 2.298, 7.975], [3.663, 1.435, 12.844], [2.308, 2.367, 10.716], [2.857, 6.079, 7.819], [1.104, 1.259, 12.726], [8.712, 7.967, 16.999], [5.111, 0.746, 13.035], [9.011, 7.568, 11.114], [2.002, 8.822, 9.914], [10.346, 3.455, 6.254], [1.143, 9.414, 5.565], [0.865, 4.316, 17.442], [9.346, 9.142, 10.998], [4.306, 6.373, 5.698], [8.108, 4.556, 6.753], [7.948, 8.412, 7.386], [8.141, 2.042, 5.502], [8.052, 10.052, 11.292], [7.797, 2.688, 9.362], [2.023, 6.248, 12.783], [1.871, 4.91, 9.898], [5.006, 6.495, 11.482], [8.178, 8.204, 5.766], [6.693, 0.039, 10.567], [1.36, 10.481, 7.97], [1.685, 6.778, 5.571], [2.341, 3.662, 13.14], [6.357, 9.484, 9.38], [2.242, 9.294, 13.142], [8.206, 0.493, 6.055], [6.148, 6.028, 7.502], [9.243, 3.832, 11.766], [6.993, 0.261, 7.15], [10.737, -0.22, 14.664], [0.892, 10.209, 13.188], [1.627, 2.932, 8.099], [8.802, 3.104, 6.578], [9.966, 9.474, 9.548], [5.395, 8.51, 7.083], [6.852, 3.969, 9.004], [9.01, 3.024, 10.382], [4.016, 6.55, 10.133], [9.749, 0.4, 6.569], [2.838, 5.842, 6.225], [2.348, 3.38, 9.471], [8.003, 6.378, 10.699], [6.484, 6.86, 10.95], [6.639, 9.308, 7.818], [1.596, 1.596, 5.879], [1.171, 4.921, 13.083], [2.412, 4.269, 5.939], [5.487, 0.033, 11.628], [6.878, 1.515, 9.954], [9.667, 7.594, 5.576], [8.064, 9.692, 5.06], [3.271, 5.462, 9.222], [0.899, 9.18, 8.82], [7.376, 5.182, 8.07], [8.272, 6.054, 9.119], [0.243, 4.419, 11.862], [3.871, 3.933, 9.085], [5.18, 5.832, 22.89], [4.85, 7.582, 24.7], [3.702, 9.332, 24.274], [7.659, 4.082, 24.654], [9.029, 3.964, 20.858], [10.103, 7.585, 24.698], [7.702, 9.336, 22.695], [1.114, 9.381, 19.015], [1.038, 0.582, 23.168], [1.699, 1.884, 15.909], [6.295, 4.081, 23.176], [10.352, 7.625, 16.823], [3.705, 2.332, 24.272], [2.407, 4.088, 24.65], [5.273, 7.404, 17.329], [7.708, 5.826, 22.693], [8.966, 3.523, 16.038], [7.882, 9.203, 20.591], [5.178, 2.332, 22.881], [5.176, 9.335, 22.89], [10.429, 5.836, 22.885], [2.405, 0.582, 24.64], [10.102, 4.088, 24.701], [2.643, 9.366, 20.518], [6.489, 9.312, 19.129], [8.958, 5.832, 24.278], [6.293, 0.584, 23.179], [10.1, 0.578, 24.696], [8.956, 2.333, 24.283], [6.544, 0.512, 21.038], [2.452, 2.336, 22.688], [2.737, 2.428, 20.556], [5.38, 4.156, 19.358], [7.708, 2.333, 22.696], [3.827, 7.586, 20.795], [10.428, 2.336, 22.892], [1.291, 0.596, 20.988], [10.565, 0.695, 19.237], [10.422, 9.332, 22.88], [7.661, 7.582, 24.646], [2.437, 3.121, 17.165], [2.452, 9.329, 22.687], [2.457, 5.832, 22.688], [7.902, 2.266, 20.648], [8.056, 5.803, 20.63], [4.847, 0.587, 24.7], [5.305, 7.603, 19.353], [3.704, 5.831, 24.276], [6.138, 4.056, 17.418], [5.312, 0.444, 19.234], [2.719, 5.882, 20.528], [3.835, 2.677, 18.684], [1.356, 2.246, 18.977], [3.323, 4.54, 16.083], [1.043, 4.086, 23.173], [8.822, 8.531, 18.542], [2.409, 7.584, 24.645], [10.29, 0.344, 17.273], [1.777, 6.54, 18.727], [8.956, 9.332, 24.276], [7.658, 0.586, 24.655], [10.577, 7.526, 19.319], [6.576, 7.612, 21.07], [4.849, 4.078, 24.695], [1.042, 7.586, 23.17], [6.29, 7.584, 23.176], [9.15, 7.604, 20.867], [3.803, 0.702, 20.631], [6.576, 4.06, 21.054], [1.296, 7.576, 21.012], [6.444, 2.284, 19.274], [3.877, 4.099, 20.845], [9.05, 0.406, 20.52], [6.125, 1.824, 13.538], [4.355, 7.76, 12.292], [2.351, 7.812, 11.544], [1.001, 9.406, 16.478], [7.452, 2.452, 17.333], [6.621, 5.9, 19.251], [10.131, 1.685, 15.616], [7.989, 1.327, 15.545], [4.087, 5.736, 18.93], [8.208, 6.43, 16.655], [6.591, -0.2, 15.703], [3.256, 6.568, 17.014], [7.505, 3.1, 14.318], [10.452, 3.965, 19.31], [1.356, 4.191, 20.894], [9.094, 2.297, 18.808], [10.0, 5.345, 16.251], [7.987, 8.884, 15.929], [6.237, 4.618, 14.663], [5.84, 0.84, 17.27], [4.213, 4.773, 14.086], [5.085, 10.066, 14.233], [2.646, 8.362, 16.054], [6.226, 5.843, 16.338], [9.519, 5.807, 19.063], [3.804, 8.392, 14.284], [8.247, 5.121, 11.689], [4.464, 6.619, 15.021], [4.839, 5.073, 12.166]]}, "run_times": ["melt and quench of 2 cells with the learned potential PET-MAD, 64 runs (174 atoms): 3,226 to 5,689 s each on 4 vCPUs (AMD EPYC, Intel Xeon).", "r²SCAN relaxation, 127 runs (174 atoms): 132 to 1,174 s each on 16 vCPUs (AMD EPYC, Intel Xeon).", "HSE06 single point, 4 runs (174 atoms): 539 to 1,012 s each on 16 vCPUs (AMD EPYC, Intel Xeon)."]}